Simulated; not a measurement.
{"material": "TaC on Si(111)", "family": "metallic compounds on silicon and germanium", "design": {"semiconductor": "Si", "face": "(111)", "contact": "TaC"}, "name": "TaC on Si(111)", "semiconductor": "Si", "semiconductor_face": "(111)", "contact": "TaC", "contact_structure": "rock salt", "contact_space_group": "Fm-3m", "spin": "none, so any magnetic order is left out", "terminating_element": null, "segregated_element": null, "method": "Periodic cells of alternating semiconductor and contact, each with two interfaces and its own orientation of the contact, which takes the strain. The learned potential PET-MAD chose each cell's endings and arrangement. Our DFT code then relaxed all but the semiconductor's middle in r²SCAN (PAW, 480 eV). A barrier joins r²SCAN's Fermi level to the bulk's HSE06 band edges through the electrostatic potential in that middle, with spin–orbit coupling in the valence edge. It and the interface energy are means of the cell's two interfaces. The interface energy is against the bulk semiconductor and the strained contact, whose strain energy is the learned potential's, at the chemical potentials given, which are in the middle of any range that is left free, and against the pure element for any added atoms. That with no reservoir has each cell at the potentials that favour it least, of those that the two crystals allow. A relaxation has settled once its forces are under 0.12 eV/Å and the next step promises under 0.03 eV, or once they are under 0.35 eV/Å and two steps have gained under 0.03 eV.", "check_against_measurements": {"summary": "This method failed its comparison with measurements on such contacts. Against published barriers of 12 compound contacts on Si and Ge, half of them sputtered nitrides and most with one reading, it was 0.30 eV off (root mean square). The difference between two contacts was 0.36 eV off, which is worse than the 0.26 eV of predicting none, and had the right sign in only 7 of 18 pairs that differ by 0.2 eV or more. Three of the nitrides, including the worst miss, had an amorphous layer at the interface, which the calculation lacks, but it fails without them too. SiGe and interface energies are unchecked. So these values are this method's, and aren't known to be a real contact's.", "properties": {}}, "notes": ["every interface is clean and at 0 K; the search lets the outer 3 to 4 Å of each crystal mix, which for a reactive metal can take up most or all of the contact, as that may be only 11 Å thick", "the search is short and can miss the lowest arrangement, and the barriers have no image lowering or band bending", "the k-mesh is shifted to leave out the zone's centre, so states at a band's very edge aren't sampled; a negative barrier means that the Fermi level lies in the band, and its size is rough", "VASP supplied the band edges' small steps from the k-mesh to the true extrema, and the spin–orbit shift"], "caution": "Some of these results are doubtful; see the notes after them.", "electron_barrier_eV": 0.44, "hole_barrier_eV": 0.68, "hse06_band_gap_eV": 1.12, "interface_energy_J_per_m2": 1.21, "interface_energy_with_no_reservoir_J_per_m2": 1.96, "values_are": "means over the cells", "cells_without_a_result": 0, "barrier_standard_error_eV": 0.1, "barrier_standard_error_is": "from the 0.14 eV by which such a contact's cells usually scatter", "chemical_potentials_against_the_elements_eV": {"Si": 0.0, "Ta": -0.74, "C": -0.74}, "cells": [{"contact_face": "(111)", "contact_strains_percent": [1.4, 1.4], "area_angstrom2": 115.3, "formula": "C65Si133Ta79", "electron_barrier_eV": 0.48, "hole_barrier_eV": 0.64, "interface_energy_J_per_m2": 1.18, "rough_electron_barriers_at_the_semiconductors_upper_and_lower_faces_from_the_field_in_its_middle_eV": [0.33, 0.63], "depth_of_the_deepest_atom_whose_bonding_differs_from_the_bulks_angstrom": 3.9, "k_mesh": [4, 4, 1], "largest_force_eV_per_angstrom": 0.117, "relaxation_settled": true, "thickest_mixed_layer_angstrom": 0.6, "contact_atoms": 144, "contact_atoms_over_3.6_angstrom_from_the_semiconductors": 99, "structure_from_the_learned_potential": {"lattice_angstrom": [[11.539, 0.0, 0.0], [-5.77, 9.993, 0.0], [-7.236, 4.311, 37.677]], "species": ["Ta", "Ta", "Ta", "Ta", "Ta", "Ta", "Ta", "Ta", "Ta", "Ta", "Ta", "Ta", "Ta", "C", "C", "C", "C", "C", "C", "C", "C", "C", "C", "C", "C", "C", "Ta", "Ta", "Ta", "Ta", "Ta", "Ta", "Ta", "Ta", "Ta", "Ta", "Ta", "Ta", "Ta", "Si", "Si", "Si", "Si", "Si", "Si", "Si", "Si", "Si", "Si", "Si", "Si", "Si", "Si", "Si", "Si", "Si", "Si", "Si", "Si", "Si", "Si", "Si", "Si", "Si", "Si", "Si", "Si", "Si", "Si", "Si", "Si", "Si", "Si", "Si", "Si", "Si", "Si", "Si", "Si", "Si", "Si", "Si", "Si", "Si", "Si", "Si", "Si", "Si", "Si", "Si", "Si", "Si", "Si", "Si", "Si", "Si", "Si", "Si", "Si", "Si", "Si", "Si", "Si", "Si", "Si", "Si", "Si", "Si", "Si", "Si", "Si", "Si", "Si", "Si", "Si", "Si", "Si", "Si", "Si", "Si", "Si", "Si", "Si", "Si", "Si", "Si", "Si", "Si", "Si", "Si", "Si", "Si", "Si", "Si", "Si", "Si", "Si", "Si", "Si", "Si", "Si", "Si", "Si", "Si", "Si", "Si", "Si", "Si", "Si", "Si", "Si", "Si", "Si", "Si", "Si", "Si", "Si", "Si", "Si", "Ta", "Si", "Si", "Si", "Si", "Si", "Si", "Si", "Si", "Si", "Si", "Si", "Si", "Si", "Ta", "Ta", "Ta", "Ta", "Ta", "Ta", "Ta", "Ta", "Ta", "Ta", "Ta", "Ta", "Ta", "C", "C", "C", "C", "C", "C", "C", "C", "C", "C", "C", "C", "C", "Ta", "Ta", "Ta", "Ta", "Ta", "Ta", "Ta", "Ta", "Ta", "Ta", "Ta", "Ta", "Ta", "C", "C", "C", "C", "C", "C", "C", "C", "C", "C", "C", "C", "C", "Ta", "Ta", "Ta", "Ta", "Ta", "Ta", "Ta", "Ta", "Ta", "Ta", "Ta", "Ta", "Ta", "C", "C", "C", "C", "C", "C", "C", "C", "C", "C", "C", "C", "C", "Ta", "Ta", "Ta", "Ta", "Ta", "Ta", "Ta", "Ta", "Ta", "Ta", "Ta", "Ta", "Ta", "C", "C", "C", "C", "C", "C", "C", "C", "C", "C", "C", "C", "C"], "cartesian_positions_angstrom": [[7.873, 5.312, -15.058], [5.633, 7.61, -15.094], [4.76, 4.531, -15.004], [-1.416, 3.007, -14.986], [0.77, 0.759, -15.032], [-2.767, 8.413, -15.025], [6.972, 2.225, -14.977], [1.628, 3.756, -14.966], [3.384, 9.93, -14.997], [3.881, 1.458, -14.966], [2.497, 6.838, -14.99], [-0.529, 6.078, -14.955], [0.306, 9.163, -14.934], [6.062, 5.811, -13.797], [-4.562, 8.927, -13.81], [5.217, 2.738, -13.735], [10.531, 1.237, -13.742], [8.322, 3.534, -13.741], [-2.309, 6.616, -13.761], [3.814, 8.131, -13.76], [0.745, 7.345, -13.678], [-0.097, 4.267, -13.645], [3.004, 5.043, -13.709], [1.614, 10.437, -13.702], [-1.446, 9.688, -13.697], [2.068, 1.982, -13.684], [5.223, 9.396, -12.717], [6.541, 4.063, -12.579], [-1.926, 4.814, -12.595], [3.435, 3.255, -12.593], [7.405, 7.071, -12.711], [-3.256, 10.159, -12.559], [4.33, 6.432, -12.607], [-1.062, 7.909, -12.502], [1.287, 5.526, -12.487], [8.741, 1.734, -12.573], [0.274, 2.457, -12.419], [2.045, 8.62, -12.501], [5.641, 1.004, -12.399], [7.983, 5.489, -10.658], [5.662, 7.727, -10.751], [7.348, 2.603, -10.578], [4.99, 3.21, -10.568], [0.581, 0.182, -10.566], [-1.662, 3.209, -10.579], [-3.371, 8.327, -10.61], [1.815, 3.53, -10.589], [2.811, 6.871, -10.571], [0.34, 6.965, -10.53], [-1.395, 9.731, -10.509], [1.753, 10.214, -10.527], [7.656, 4.369, -7.484], [5.779, 7.725, -7.655], [5.639, 3.323, -8.284], [-3.803, 6.526, -8.439], [11.659, 0.036, -8.259], [-1.893, 3.305, -8.247], [3.7, 6.729, -8.331], [1.914, 3.374, -8.26], [0.015, 6.702, -8.229], [3.937, -0.056, -8.219], [1.933, 10.054, -8.207], [2.017, 1.138, -7.469], [0.001, 4.467, -7.46], [5.778, 1.136, -7.417], [9.686, 1.096, -7.471], [3.787, 4.522, -7.457], [-1.958, 7.706, -7.468], [1.884, 7.844, -7.404], [7.693, 4.442, -5.104], [5.77, 7.773, -5.104], [9.616, 1.11, -5.104], [0.0, 4.442, -5.104], [-1.923, 7.773, -5.104], [1.923, 1.11, -5.104], [3.846, 4.442, -5.104], [1.923, 7.773, -5.104], [5.77, 1.11, -5.104], [-1.923, 5.552, -4.318], [-3.846, 8.883, -4.318], [0.0, 2.221, -4.318], [1.923, 5.552, -4.318], [0.0, 8.883, -4.318], [3.846, 2.221, -4.318], [5.77, 5.552, -4.318], [3.846, 8.883, -4.318], [7.693, 2.221, -4.318], [-1.923, 5.552, -1.963], [-3.846, 8.883, -1.963], [0.0, 2.221, -1.963], [1.923, 5.552, -1.963], [0.0, 8.883, -1.963], [3.846, 2.221, -1.963], [5.77, 5.552, -1.963], [3.846, 8.883, -1.963], [7.693, 2.221, -1.963], [0.0, 6.662, -1.178], [-1.923, 9.993, -1.178], [1.923, 3.331, -1.178], [3.846, 6.662, -1.178], [1.923, 9.993, -1.178], [5.77, 3.331, -1.178], [-3.846, 6.662, -1.178], [0.0, 0.0, -1.178], [-1.923, 3.331, -1.178], [0.0, 6.662, 1.178], [-1.923, 9.993, 1.178], [1.923, 3.331, 1.178], [3.846, 6.662, 1.178], [1.923, 9.993, 1.178], [5.77, 3.331, 1.178], [-3.846, 6.662, 1.178], [5.77, 9.993, 1.178], [-1.923, 3.331, 1.178], [1.923, 7.773, 1.963], [5.77, 1.11, 1.963], [3.846, 4.442, 1.963], [5.77, 7.773, 1.963], [9.616, 1.11, 1.963], [7.693, 4.442, 1.963], [-1.923, 7.773, 1.963], [1.923, 1.11, 1.963], [0.0, 4.442, 1.963], [1.923, 7.773, 4.318], [5.77, 1.11, 4.318], [3.846, 4.442, 4.318], [5.77, 7.773, 4.318], [9.616, 1.11, 4.318], [7.693, 4.442, 4.318], [-1.923, 7.773, 4.318], [1.923, 1.11, 4.318], [0.0, 4.442, 4.318], [3.846, 8.883, 5.104], [7.693, 2.221, 5.104], [5.77, 5.552, 5.104], [-3.846, 8.883, 5.104], [0.0, 2.221, 5.104], [-1.923, 5.552, 5.104], [0.0, 8.883, 5.104], [3.846, 2.221, 5.104], [1.923, 5.552, 5.104], [3.793, 8.881, 7.401], [-3.911, 8.899, 7.432], [0.042, 2.276, 7.455], [-1.924, 5.529, 7.446], [1.954, 5.607, 7.461], [5.739, 5.533, 7.521], [-0.033, 8.854, 7.475], [3.852, 2.249, 7.47], [5.681, 10.036, 8.148], [-3.839, 6.67, 8.183], [-0.026, 6.633, 8.261], [1.926, 3.429, 8.346], [3.841, 6.735, 8.367], [-1.874, 3.32, 8.275], [1.894, 9.934, 8.272], [5.907, 3.371, 8.526], [7.716, 2.192, 7.5], [-1.979, 9.906, 8.3], [3.884, 2.13, 10.024], [5.224, 10.144, 10.426], [-3.629, 7.016, 10.477], [5.622, 7.736, 10.535], [3.026, 7.106, 10.582], [2.154, 9.376, 10.559], [-2.407, 9.28, 10.562], [4.731, 4.602, 10.623], [-0.238, 6.515, 10.582], [1.604, 1.113, 10.655], [2.1, 4.05, 10.653], [-1.537, 3.29, 10.609], [6.144, 1.339, 10.675], [7.189, 3.554, 10.616], [4.163, 8.637, 12.473], [-4.302, 9.309, 12.519], [3.278, 5.522, 12.639], [0.146, 4.728, 12.441], [6.381, 6.245, 12.549], [-1.989, 7.156, 12.485], [1.114, 7.804, 12.502], [-0.657, 1.694, 12.528], [5.522, 3.183, 12.671], [7.707, 0.906, 12.644], [-1.169, 10.228, 12.615], [8.632, 3.96, 12.681], [2.415, 2.467, 12.702], [4.63, 6.823, 13.718], [1.47, 6.029, 13.705], [-0.675, 8.371, 13.686], [5.515, 9.865, 13.727], [-3.813, 7.55, 13.71], [-1.582, 5.319, 13.687], [6.841, 4.503, 13.802], [9.088, 2.188, 13.759], [0.606, 2.968, 13.742], [2.404, 9.101, 13.761], [2.826, 0.617, 13.771], [3.74, 3.737, 13.831], [5.975, 1.409, 13.859], [9.541, 0.399, 14.987], [5.947, 8.065, 14.987], [8.182, 5.813, 14.994], [-0.265, 6.552, 14.961], [2.845, 7.33, 15.008], [5.07, 5.02, 15.052], [1.917, 4.266, 15.026], [0.624, 9.593, 15.014], [-2.484, 8.82, 15.0], [1.06, 1.141, 15.024], [-1.111, 3.491, 15.019], [4.19, 1.92, 15.083], [7.296, 2.704, 15.079], [7.743, 0.896, 16.309], [-1.151, 10.108, 16.313], [-4.251, 9.354, 16.293], [4.181, 8.592, 16.293], [5.51, 3.221, 16.33], [2.385, 2.447, 16.308], [-0.707, 1.689, 16.297], [3.278, 5.53, 16.304], [0.172, 4.78, 16.306], [8.632, 4.002, 16.305], [1.074, 7.817, 16.298], [-2.023, 7.057, 16.3], [6.41, 6.304, 16.304], [6.85, 4.505, 17.602], [3.72, 3.734, 17.601], [0.628, 2.96, 17.599], [9.068, 2.2, 17.606], [4.621, 6.803, 17.594], [1.516, 6.039, 17.6], [-1.593, 5.268, 17.598], [2.406, 9.114, 17.6], [-0.698, 8.335, 17.601], [-3.804, 7.574, 17.6], [5.956, 1.418, 17.618], [2.845, 0.653, 17.606], [5.512, 9.879, 17.589], [7.286, 2.706, 18.848], [4.173, 1.938, 18.849], [1.067, 1.164, 18.846], [9.508, 0.402, 18.838], [5.063, 5.015, 18.843], [1.951, 4.245, 18.853], [-1.145, 3.475, 18.857], [2.85, 7.316, 18.846], [-0.259, 6.545, 18.861], [8.176, 5.78, 18.854], [0.632, 9.617, 18.852], [-2.479, 8.85, 18.85], [5.953, 8.087, 18.838], [6.402, 6.297, 20.093], [3.288, 5.518, 20.097], [0.184, 4.752, 20.104], [8.613, 3.982, 20.094], [4.174, 8.611, 20.091], [1.081, 7.827, 20.095], [-2.038, 7.064, 20.1], [7.735, 0.908, 20.092], [-1.148, 10.131, 20.086], [-4.256, 9.362, 20.098], [5.505, 3.227, 20.089], [2.399, 2.449, 20.086], [-0.704, 1.676, 20.099], [6.846, 4.515, 21.388], [3.718, 3.746, 21.382], [0.609, 2.955, 21.408], [9.08, 2.183, 21.406], [4.624, 6.828, 21.375], [1.518, 6.048, 21.404], [-1.595, 5.258, 21.408], [2.425, 9.114, 21.395], [-0.701, 8.327, 21.389], [-3.822, 7.561, 21.406], [5.965, 1.436, 21.371], [2.82, 0.643, 21.386], [5.51, 9.864, 21.397]]}, "structure_relaxed_in_r2scan": {"lattice_angstrom": [[11.539, 0.0, 0.0], [-5.77, 9.993, 0.0], [-7.258, 4.379, 37.773]], "species": ["Ta", "Ta", "Ta", "Ta", "Ta", "Ta", "Ta", "Ta", "Ta", "Ta", "Ta", "Ta", "Ta", "C", "C", "C", "C", "C", "C", "C", "C", "C", "C", "C", "C", "C", "Ta", "Ta", "Ta", "Ta", "Ta", "Ta", "Ta", "Ta", "Ta", "Ta", "Ta", "Ta", "Ta", "Si", "Si", "Si", "Si", "Si", "Si", "Si", "Si", "Si", "Si", "Si", "Si", "Si", "Si", "Si", "Si", "Si", "Si", "Si", "Si", "Si", "Si", "Si", "Si", "Si", "Si", "Si", "Si", "Si", "Si", "Si", "Si", "Si", "Si", "Si", "Si", "Si", "Si", "Si", "Si", "Si", "Si", "Si", "Si", "Si", "Si", "Si", "Si", "Si", "Si", "Si", "Si", "Si", "Si", "Si", "Si", "Si", "Si", "Si", "Si", "Si", "Si", "Si", "Si", "Si", "Si", "Si", "Si", "Si", "Si", "Si", "Si", "Si", "Si", "Si", "Si", "Si", "Si", "Si", "Si", "Si", "Si", "Si", "Si", "Si", "Si", "Si", "Si", "Si", "Si", "Si", "Si", "Si", "Si", "Si", "Si", "Si", "Si", "Si", "Si", "Si", "Si", "Si", "Si", "Si", "Si", "Si", "Si", "Si", "Si", "Si", "Si", "Si", "Si", "Si", "Si", "Si", "Si", "Si", "Si", "Ta", "Si", "Si", "Si", "Si", "Si", "Si", "Si", "Si", "Si", "Si", "Si", "Si", "Si", "Ta", "Ta", "Ta", "Ta", "Ta", "Ta", "Ta", "Ta", "Ta", "Ta", "Ta", "Ta", "Ta", "C", "C", "C", "C", "C", "C", "C", "C", "C", "C", "C", "C", "C", "Ta", "Ta", "Ta", "Ta", "Ta", "Ta", "Ta", "Ta", "Ta", "Ta", "Ta", "Ta", "Ta", "C", "C", "C", "C", "C", "C", "C", "C", "C", "C", "C", "C", "C", "Ta", "Ta", "Ta", "Ta", "Ta", "Ta", "Ta", "Ta", "Ta", "Ta", "Ta", "Ta", "Ta", "C", "C", "C", "C", "C", "C", "C", "C", "C", "C", "C", "C", "C", "Ta", "Ta", "Ta", "Ta", "Ta", "Ta", "Ta", "Ta", "Ta", "Ta", "Ta", "Ta", "Ta", "C", "C", "C", "C", "C", "C", "C", "C", "C", "C", "C", "C", "C"], "cartesian_positions_angstrom": [[7.864, 5.244, -15.067], [5.634, 7.561, -15.097], [4.756, 4.502, -15.02], [-1.452, 2.934, -15.029], [0.772, 0.671, -15.039], [-2.818, 8.321, -15.059], [6.986, 2.205, -15.022], [1.628, 3.706, -15.024], [3.391, 9.833, -15.015], [3.891, 1.39, -14.996], [2.533, 6.776, -15.02], [-0.565, 6.041, -14.987], [0.296, 9.114, -14.982], [6.075, 5.749, -13.804], [-4.581, 8.861, -13.812], [5.217, 2.689, -13.753], [10.53, 1.156, -13.764], [8.328, 3.464, -13.768], [-2.324, 6.568, -13.777], [3.825, 8.058, -13.782], [0.724, 7.298, -13.731], [-0.112, 4.22, -13.714], [2.988, 4.979, -13.746], [1.636, 10.372, -13.729], [-1.455, 9.631, -13.722], [2.073, 1.918, -13.733], [5.208, 9.324, -12.711], [6.563, 3.984, -12.586], [-1.926, 4.758, -12.636], [3.408, 3.198, -12.6], [7.395, 7.012, -12.705], [-3.268, 10.088, -12.575], [4.319, 6.36, -12.63], [-1.071, 7.868, -12.519], [1.26, 5.462, -12.53], [8.76, 1.67, -12.578], [0.282, 2.438, -12.485], [2.039, 8.513, -12.52], [5.704, 0.959, -12.428], [8.026, 5.536, -10.658], [5.67, 7.589, -10.699], [7.375, 2.514, -10.527], [5.019, 3.227, -10.577], [0.543, 0.064, -10.552], [-1.576, 3.132, -10.608], [-3.387, 8.252, -10.521], [1.752, 3.485, -10.604], [2.839, 6.727, -10.574], [0.371, 6.974, -10.551], [-1.508, 9.85, -10.552], [1.808, 10.128, -10.56], [7.65, 4.402, -7.48], [5.773, 7.698, -7.612], [5.674, 3.305, -8.298], [-3.791, 6.567, -8.419], [11.624, -0.002, -8.248], [-1.928, 3.302, -8.28], [3.712, 6.686, -8.315], [1.897, 3.36, -8.26], [0.032, 6.704, -8.229], [3.89, -0.056, -8.235], [1.925, 10.039, -8.229], [1.973, 1.123, -7.467], [-0.021, 4.455, -7.47], [5.759, 1.117, -7.432], [9.665, 1.1, -7.476], [3.801, 4.478, -7.454], [-1.944, 7.711, -7.455], [1.902, 7.83, -7.403], [7.693, 4.442, -5.104], [5.77, 7.773, -5.104], [9.616, 1.11, -5.104], [0.0, 4.442, -5.104], [-1.923, 7.773, -5.104], [1.923, 1.11, -5.104], [3.846, 4.442, -5.104], [1.923, 7.773, -5.104], [5.77, 1.11, -5.104], [-1.923, 5.552, -4.318], [-3.846, 8.883, -4.318], [0.0, 2.221, -4.318], [1.923, 5.552, -4.318], [0.0, 8.883, -4.318], [3.846, 2.221, -4.318], [5.77, 5.552, -4.318], [3.846, 8.883, -4.318], [7.693, 2.221, -4.318], [-1.923, 5.552, -1.963], [-3.846, 8.883, -1.963], [0.0, 2.221, -1.963], [1.923, 5.552, -1.963], [0.0, 8.883, -1.963], [3.846, 2.221, -1.963], [5.77, 5.552, -1.963], [3.846, 8.883, -1.963], [7.693, 2.221, -1.963], [0.0, 6.662, -1.178], [-1.923, 9.993, -1.178], [1.923, 3.331, -1.178], [3.846, 6.662, -1.178], [1.923, 9.993, -1.178], [5.77, 3.331, -1.178], [-3.846, 6.662, -1.178], [0.0, 0.0, -1.178], [-1.923, 3.331, -1.178], [0.0, 6.662, 1.178], [-1.923, 9.993, 1.178], [1.923, 3.331, 1.178], [3.846, 6.662, 1.178], [1.923, 9.993, 1.178], [5.77, 3.331, 1.178], [-3.846, 6.662, 1.178], [5.77, 9.993, 1.178], [-1.923, 3.331, 1.178], [1.923, 7.773, 1.963], [5.77, 1.11, 1.963], [3.846, 4.442, 1.963], [5.77, 7.773, 1.963], [9.616, 1.11, 1.963], [7.693, 4.442, 1.963], [-1.923, 7.773, 1.963], [1.923, 1.11, 1.963], [0.0, 4.442, 1.963], [1.923, 7.773, 4.318], [5.77, 1.11, 4.318], [3.846, 4.442, 4.318], [5.77, 7.773, 4.318], [9.616, 1.11, 4.318], [7.693, 4.442, 4.318], [-1.923, 7.773, 4.318], [1.923, 1.11, 4.318], [0.0, 4.442, 4.318], [3.846, 8.883, 5.104], [7.693, 2.221, 5.104], [5.77, 5.552, 5.104], [-3.846, 8.883, 5.104], [0.0, 2.221, 5.104], [-1.923, 5.552, 5.104], [0.0, 8.883, 5.104], [3.846, 2.221, 5.104], [1.923, 5.552, 5.104], [3.815, 8.844, 7.402], [-3.896, 8.902, 7.435], [0.036, 2.25, 7.454], [-1.894, 5.538, 7.459], [1.996, 5.596, 7.47], [5.757, 5.537, 7.486], [-0.022, 8.87, 7.477], [3.869, 2.264, 7.467], [5.68, 10.018, 8.184], [-3.822, 6.675, 8.187], [0.016, 6.644, 8.271], [1.919, 3.4, 8.324], [3.903, 6.717, 8.415], [-1.872, 3.322, 8.29], [1.925, 9.938, 8.255], [5.889, 3.372, 8.499], [7.708, 2.202, 7.5], [-1.97, 9.936, 8.298], [3.835, 2.151, 10.054], [5.168, 10.118, 10.453], [-3.668, 7.136, 10.475], [5.497, 7.644, 10.469], [2.796, 7.14, 10.584], [2.198, 9.476, 10.552], [-2.432, 9.283, 10.563], [4.7, 4.648, 10.571], [-0.156, 6.536, 10.614], [1.549, 1.13, 10.627], [2.024, 4.125, 10.653], [-1.521, 3.331, 10.638], [6.164, 1.435, 10.628], [7.102, 3.764, 10.611], [4.109, 8.636, 12.461], [-4.348, 9.314, 12.505], [3.236, 5.54, 12.637], [0.115, 4.75, 12.516], [6.35, 6.23, 12.516], [-1.992, 7.135, 12.514], [1.064, 7.823, 12.586], [-0.699, 1.71, 12.552], [5.467, 3.195, 12.65], [7.679, 0.937, 12.639], [-1.228, 10.244, 12.61], [8.608, 3.965, 12.684], [2.396, 2.502, 12.675], [4.594, 6.828, 13.725], [1.456, 6.05, 13.758], [-0.722, 8.387, 13.721], [5.484, 9.873, 13.739], [-3.854, 7.564, 13.714], [-1.629, 5.314, 13.735], [6.795, 4.515, 13.808], [9.053, 2.201, 13.791], [0.593, 2.966, 13.771], [2.369, 9.131, 13.774], [2.798, 0.642, 13.756], [3.706, 3.751, 13.827], [5.922, 1.431, 13.846], [9.485, 0.433, 15.014], [5.886, 8.076, 15.014], [8.139, 5.811, 15.016], [-0.304, 6.548, 15.016], [2.799, 7.34, 15.047], [5.04, 4.996, 15.05], [1.915, 4.279, 15.046], [0.58, 9.636, 15.023], [-2.505, 8.857, 15.026], [1.061, 1.164, 15.039], [-1.179, 3.484, 15.039], [4.15, 1.946, 15.085], [7.261, 2.715, 15.052], [7.709, 0.916, 16.335], [-1.193, 10.135, 16.339], [-4.289, 9.37, 16.314], [4.153, 8.608, 16.311], [5.484, 3.231, 16.348], [2.359, 2.461, 16.338], [-0.736, 1.693, 16.324], [3.265, 5.547, 16.337], [0.145, 4.774, 16.332], [8.593, 4.008, 16.337], [1.035, 7.837, 16.324], [-2.068, 7.07, 16.32], [6.368, 6.314, 16.32], [6.829, 4.533, 17.64], [3.689, 3.743, 17.642], [0.595, 2.963, 17.641], [9.031, 2.214, 17.671], [4.594, 6.817, 17.646], [1.484, 6.041, 17.649], [-1.621, 5.286, 17.639], [2.393, 9.109, 17.633], [-0.728, 8.345, 17.624], [-3.847, 7.588, 17.628], [5.924, 1.413, 17.634], [2.797, 0.663, 17.644], [5.483, 9.889, 17.635], [7.252, 2.718, 18.883], [4.152, 1.939, 18.887], [1.036, 1.172, 18.885], [9.478, 0.41, 18.891], [5.031, 5.019, 18.891], [1.919, 4.255, 18.897], [-1.177, 3.49, 18.891], [2.819, 7.325, 18.89], [-0.295, 6.558, 18.891], [8.146, 5.794, 18.891], [0.601, 9.634, 18.885], [-2.5, 8.864, 18.888], [5.929, 8.099, 18.887], [6.369, 6.299, 20.143], [3.254, 5.541, 20.143], [0.14, 4.765, 20.147], [8.59, 3.998, 20.147], [4.146, 8.621, 20.134], [1.044, 7.846, 20.109], [-2.074, 7.062, 20.142], [7.714, 0.918, 20.14], [-1.182, 10.141, 20.158], [-4.285, 9.37, 20.129], [5.495, 3.235, 20.125], [2.367, 2.463, 20.125], [-0.725, 1.684, 20.143], [6.82, 4.522, 21.446], [3.703, 3.748, 21.43], [0.583, 2.965, 21.464], [9.043, 2.201, 21.457], [4.594, 6.822, 21.446], [1.487, 6.046, 21.451], [-1.614, 5.276, 21.477], [2.386, 9.116, 21.439], [-0.734, 8.338, 21.439], [-3.844, 7.578, 21.458], [5.934, 1.431, 21.428], [2.801, 0.663, 21.44], [5.476, 9.88, 21.46]]}}, {"contact_face": "(111)", "contact_strains_percent": [1.4, 1.4], "area_angstrom2": 115.3, "formula": "C65Si136Ta80", "electron_barrier_eV": 0.41, "hole_barrier_eV": 0.71, "interface_energy_J_per_m2": 1.24, "rough_electron_barriers_at_the_semiconductors_upper_and_lower_faces_from_the_field_in_its_middle_eV": [0.32, 0.5], "depth_of_the_deepest_atom_whose_bonding_differs_from_the_bulks_angstrom": 3.9, "k_mesh": [4, 4, 1], "largest_force_eV_per_angstrom": 0.191, "relaxation_settled": false, "thickest_mixed_layer_angstrom": 0.6, "contact_atoms": 145, "contact_atoms_over_3.6_angstrom_from_the_semiconductors": 97, "structure_from_the_learned_potential": {"lattice_angstrom": [[11.539, 0.0, 0.0], [-5.77, 9.993, 0.0], [1.444, 1.51, 37.879]], "species": ["Ta", "Ta", "Ta", "Ta", "Ta", "Ta", "Ta", "Ta", "Ta", "Ta", "Ta", "Ta", "Ta", "C", "C", "C", "C", "C", "C", "C", "C", "C", "C", "C", "C", "C", "Ta", "Ta", "Ta", "Ta", "Ta", "Ta", "Ta", "Ta", "Ta", "Ta", "Ta", "Ta", "Ta", "Si", "Si", "Si", "Si", "Si", "Si", "Si", "Si", "Si", "Si", "Si", "Si", "Si", "Si", "Si", "Si", "Si", "Si", "Si", "Si", "Si", "Si", "Si", "Si", "Si", "Si", "Si", "Si", "Si", "Si", "Si", "Si", "Si", "Si", "Si", "Si", "Si", "Si", "Si", "Si", "Si", "Si", "Si", "Si", "Si", "Si", "Si", "Si", "Si", "Si", "Si", "Si", "Si", "Si", "Si", "Si", "Si", "Si", "Si", "Si", "Si", "Si", "Si", "Si", "Si", "Si", "Si", "Si", "Si", "Si", "Si", "Si", "Si", "Si", "Si", "Si", "Si", "Si", "Si", "Si", "Si", "Si", "Si", "Si", "Si", "Si", "Si", "Si", "Si", "Si", "Si", "Si", "Si", "Si", "Si", "Si", "Si", "Si", "Si", "Si", "Si", "Si", "Si", "Si", "Si", "Si", "Si", "Si", "Si", "Si", "Si", "Si", "Si", "Si", "Si", "Si", "Si", "Si", "Si", "Si", "Si", "Si", "Ta", "Ta", "Si", "Si", "Si", "Si", "Si", "Si", "Si", "Si", "Si", "Si", "Si", "Si", "Si", "Si", "Ta", "Ta", "Ta", "Ta", "Ta", "Ta", "Ta", "Ta", "Ta", "Ta", "Ta", "Ta", "Ta", "C", "C", "C", "C", "C", "C", "C", "C", "C", "C", "C", "C", "C", "Ta", "Ta", "Ta", "Ta", "Ta", "Ta", "Ta", "Ta", "Ta", "Ta", "Ta", "Ta", "Ta", "C", "C", "C", "C", "C", "C", "C", "C", "C", "C", "C", "C", "C", "Ta", "Ta", "Ta", "Ta", "Ta", "Ta", "Ta", "Ta", "Ta", "Ta", "Ta", "Ta", "Ta", "C", "C", "C", "C", "C", "C", "C", "C", "C", "C", "C", "C", "C", "Ta", "Ta", "Ta", "Ta", "Ta", "Ta", "Ta", "Ta", "Ta", "Ta", "Ta", "Ta", "Ta", "C", "C", "C", "C", "C", "C", "C", "C", "C", "C", "C", "C", "C"], "cartesian_positions_angstrom": [[3.438, 8.579, -15.216], [2.567, 5.513, -15.193], [-0.589, 4.753, -15.17], [0.308, 7.844, -15.178], [-4.94, 9.381, -15.161], [4.776, 3.188, -15.176], [10.08, 1.721, -15.155], [6.985, 0.9, -15.165], [1.701, 2.433, -15.134], [5.661, 6.294, -15.154], [-2.79, 7.086, -15.125], [3.858, 0.125, -15.112], [7.901, 3.97, -15.137], [1.213, 4.234, -13.909], [2.106, 7.322, -13.942], [-0.138, 9.594, -13.909], [5.223, 8.073, -13.926], [8.764, 0.437, -13.921], [0.355, 1.216, -13.89], [4.318, 5.0, -13.922], [-1.048, 6.563, -13.905], [-1.896, 3.48, -13.862], [6.566, 2.633, -13.882], [7.464, 5.772, -13.865], [3.456, 1.902, -13.823], [-3.227, 8.893, -13.797], [4.8, 9.856, -12.878], [0.775, 6.055, -12.855], [1.701, 9.131, -12.801], [-0.106, 2.977, -12.708], [3.016, 3.743, -12.726], [6.09, 4.432, -12.807], [3.856, 6.786, -12.748], [6.975, 7.563, -12.684], [5.218, 1.364, -12.687], [-1.457, 8.323, -12.64], [8.314, 2.208, -12.621], [2.062, 0.692, -12.58], [-2.282, 5.258, -12.613], [2.126, 5.357, -10.84], [3.67, 8.863, -10.85], [5.941, 6.076, -10.816], [7.655, 4.183, -10.76], [4.878, 3.084, -10.734], [-5.348, 9.557, -10.712], [-1.668, 3.203, -10.651], [-3.153, 6.768, -10.614], [0.044, 9.071, -10.686], [1.682, 2.84, -10.653], [3.803, 0.437, -10.625], [-0.433, 6.625, -10.62], [7.736, 0.516, -10.548], [3.852, 6.688, -10.076], [5.658, 3.344, -8.42], [7.675, 4.39, -7.574], [-3.74, 6.643, -8.296], [-1.88, 3.291, -8.299], [-5.679, 9.895, -8.346], [1.853, 3.248, -8.306], [3.861, 0.052, -8.283], [-0.05, 6.658, -8.285], [7.699, 0.117, -8.225], [3.831, 6.667, -7.843], [9.713, 1.078, -7.495], [-0.009, 4.432, -7.475], [1.852, 7.842, -7.464], [-1.905, 7.818, -7.451], [5.751, 1.187, -7.461], [1.918, 1.069, -7.442], [3.775, 4.37, -7.441], [5.864, 7.737, -7.431], [7.693, 4.442, -5.104], [5.77, 7.773, -5.104], [9.616, 1.11, -5.104], [0.0, 4.442, -5.104], [-1.923, 7.773, -5.104], [1.923, 1.11, -5.104], [3.846, 4.442, -5.104], [1.923, 7.773, -5.104], [5.77, 1.11, -5.104], [-1.923, 5.552, -4.318], [-3.846, 8.883, -4.318], [0.0, 2.221, -4.318], [1.923, 5.552, -4.318], [0.0, 8.883, -4.318], [3.846, 2.221, -4.318], [5.77, 5.552, -4.318], [3.846, 8.883, -4.318], [7.693, 2.221, -4.318], [-1.923, 5.552, -1.963], [-3.846, 8.883, -1.963], [0.0, 2.221, -1.963], [1.923, 5.552, -1.963], [0.0, 8.883, -1.963], [3.846, 2.221, -1.963], [5.77, 5.552, -1.963], [3.846, 8.883, -1.963], [7.693, 2.221, -1.963], [0.0, 6.662, -1.178], [-1.923, 9.993, -1.178], [1.923, 3.331, -1.178], [3.846, 6.662, -1.178], [1.923, 9.993, -1.178], [5.77, 3.331, -1.178], [-3.846, 6.662, -1.178], [0.0, 0.0, -1.178], [-1.923, 3.331, -1.178], [0.0, 6.662, 1.178], [-1.923, 9.993, 1.178], [1.923, 3.331, 1.178], [3.846, 6.662, 1.178], [1.923, 9.993, 1.178], [5.77, 3.331, 1.178], [-3.846, 6.662, 1.178], [5.77, 9.993, 1.178], [-1.923, 3.331, 1.178], [1.923, 7.773, 1.963], [5.77, 1.11, 1.963], [3.846, 4.442, 1.963], [5.77, 7.773, 1.963], [9.616, 1.11, 1.963], [7.693, 4.442, 1.963], [-1.923, 7.773, 1.963], [1.923, 1.11, 1.963], [0.0, 4.442, 1.963], [1.923, 7.773, 4.318], [5.77, 1.11, 4.318], [3.846, 4.442, 4.318], [5.77, 7.773, 4.318], [9.616, 1.11, 4.318], [7.693, 4.442, 4.318], [-1.923, 7.773, 4.318], [1.923, 1.11, 4.318], [0.0, 4.442, 4.318], [3.846, 8.883, 5.104], [7.693, 2.221, 5.104], [5.77, 5.552, 5.104], [-3.846, 8.883, 5.104], [0.0, 2.221, 5.104], [-1.923, 5.552, 5.104], [0.0, 8.883, 5.104], [3.846, 2.221, 5.104], [1.923, 5.552, 5.104], [1.894, 5.556, 7.39], [-0.007, 8.844, 7.438], [3.899, 8.884, 7.443], [-3.797, 8.969, 7.457], [0.017, 2.193, 7.457], [7.675, 2.199, 7.472], [3.829, 2.266, 7.48], [-1.888, 5.554, 7.492], [5.832, 5.619, 7.51], [3.783, 6.668, 8.197], [9.608, 3.309, 8.214], [1.928, 9.917, 8.218], [5.776, 3.359, 8.304], [-3.771, 6.714, 8.292], [0.039, 6.646, 8.285], [1.874, 3.42, 8.313], [4.016, 0.092, 8.441], [11.443, 0.047, 8.519], [-3.707, 9.046, 10.014], [5.154, 5.304, 10.268], [9.674, 0.728, 10.399], [3.068, 7.117, 10.404], [0.538, 3.605, 10.475], [5.447, 0.834, 10.507], [3.074, 1.422, 10.534], [9.428, 3.318, 10.541], [1.793, 9.411, 10.533], [3.111, 3.801, 10.555], [6.529, 3.08, 10.583], [0.63, 6.399, 10.568], [0.614, 1.179, 10.662], [5.488, 8.062, 10.647], [7.505, 6.396, 10.659], [-1.327, 8.465, 10.696], [3.58, 8.846, 12.467], [7.963, 4.27, 12.492], [2.708, 5.752, 12.539], [-0.43, 4.928, 12.541], [7.069, 1.177, 12.572], [0.395, 8.048, 12.595], [1.806, 2.666, 12.625], [10.274, 1.884, 12.628], [-2.7, 7.324, 12.632], [4.878, 3.489, 12.65], [3.968, 0.311, 12.652], [-4.927, 9.558, 12.7], [5.772, 6.51, 12.765], [2.227, 7.552, 13.714], [1.318, 4.498, 13.738], [8.875, 0.626, 13.744], [-1.797, 3.706, 13.754], [-0.895, 6.751, 13.753], [0.036, 9.866, 13.771], [6.671, 2.954, 13.782], [3.577, 2.167, 13.812], [-3.153, 9.065, 13.843], [4.415, 5.234, 13.846], [7.556, 5.986, 13.848], [0.458, 1.382, 13.861], [5.279, 8.318, 13.869], [8.429, 2.442, 15.009], [-2.208, 5.474, 15.016], [1.805, 9.33, 15.022], [0.886, 6.271, 15.029], [-0.009, 3.196, 15.041], [3.934, 7.049, 15.053], [5.345, 1.655, 15.06], [3.068, 3.962, 15.069], [10.622, 0.105, 15.075], [-1.317, 8.566, 15.062], [2.228, 0.895, 15.082], [6.232, 4.685, 15.091], [-4.441, 7.781, 15.123], [5.752, 6.509, 16.361], [-2.651, 7.279, 16.342], [-4.891, 9.598, 16.363], [10.198, 1.923, 16.337], [8.002, 4.206, 16.348], [0.454, 8.057, 16.328], [4.009, 0.365, 16.34], [1.757, 2.68, 16.351], [-0.435, 4.988, 16.329], [3.537, 8.827, 16.357], [7.117, 1.133, 16.326], [4.87, 3.439, 16.349], [2.643, 5.748, 16.345], [-3.102, 9.085, 17.648], [0.004, 9.844, 17.631], [3.552, 2.16, 17.635], [1.331, 4.471, 17.646], [-0.887, 6.774, 17.63], [8.874, 0.63, 17.639], [6.656, 2.918, 17.644], [4.439, 5.24, 17.638], [2.21, 7.538, 17.641], [0.437, 1.396, 17.648], [-1.769, 3.707, 17.64], [7.551, 6.006, 17.651], [5.322, 8.309, 17.651], [-4.436, 7.803, 18.886], [-1.33, 8.567, 18.886], [2.216, 0.886, 18.886], [-0.0, 3.193, 18.896], [-2.216, 5.499, 18.895], [1.772, 9.337, 18.886], [5.322, 1.642, 18.882], [3.104, 3.951, 18.887], [0.884, 6.261, 18.894], [10.647, 0.113, 18.892], [8.436, 2.421, 18.885], [6.214, 4.718, 18.881], [3.991, 7.023, 18.89], [3.992, 0.364, 20.137], [7.101, 1.143, 20.134], [4.881, 3.44, 20.132], [2.663, 5.743, 20.139], [0.443, 8.052, 20.133], [10.212, 1.903, 20.134], [7.988, 4.21, 20.134], [5.779, 6.51, 20.128], [3.541, 8.813, 20.128], [1.768, 2.672, 20.143], [-0.443, 4.982, 20.137], [-2.667, 7.29, 20.146], [-4.878, 9.601, 20.132], [-3.109, 9.088, 21.438], [-0.015, 9.855, 21.431], [3.563, 2.166, 21.433], [1.346, 4.473, 21.444], [-0.904, 6.79, 21.444], [8.871, 0.62, 21.416], [6.643, 2.915, 21.436], [4.45, 5.226, 21.424], [2.207, 7.536, 21.429], [0.457, 1.408, 21.438], [-1.781, 3.699, 21.434], [7.554, 5.993, 21.442], [5.337, 8.305, 21.418]]}, "structure_relaxed_in_r2scan": {"lattice_angstrom": [[11.539, 0.0, 0.0], [-5.77, 9.993, 0.0], [1.892, 1.597, 37.992]], "species": ["Ta", "Ta", "Ta", "Ta", "Ta", "Ta", "Ta", "Ta", "Ta", "Ta", "Ta", "Ta", "Ta", "C", "C", "C", "C", "C", "C", "C", "C", "C", "C", "C", "C", "C", "Ta", "Ta", "Ta", "Ta", "Ta", "Ta", "Ta", "Ta", "Ta", "Ta", "Ta", "Ta", "Ta", "Si", "Si", "Si", "Si", "Si", "Si", "Si", "Si", "Si", "Si", "Si", "Si", "Si", "Si", "Si", "Si", "Si", "Si", "Si", "Si", "Si", "Si", "Si", "Si", "Si", "Si", "Si", "Si", "Si", "Si", "Si", "Si", "Si", "Si", "Si", "Si", "Si", "Si", "Si", "Si", "Si", "Si", "Si", "Si", "Si", "Si", "Si", "Si", "Si", "Si", "Si", "Si", "Si", "Si", "Si", "Si", "Si", "Si", "Si", "Si", "Si", "Si", "Si", "Si", "Si", "Si", "Si", "Si", "Si", "Si", "Si", "Si", "Si", "Si", "Si", "Si", "Si", "Si", "Si", "Si", "Si", "Si", "Si", "Si", "Si", "Si", "Si", "Si", "Si", "Si", "Si", "Si", "Si", "Si", "Si", "Si", "Si", "Si", "Si", "Si", "Si", "Si", "Si", "Si", "Si", "Si", "Si", "Si", "Si", "Si", "Si", "Si", "Si", "Si", "Si", "Si", "Si", "Si", "Si", "Si", "Si", "Si", "Ta", "Ta", "Si", "Si", "Si", "Si", "Si", "Si", "Si", "Si", "Si", "Si", "Si", "Si", "Si", "Si", "Ta", "Ta", "Ta", "Ta", "Ta", "Ta", "Ta", "Ta", "Ta", "Ta", "Ta", "Ta", "Ta", "C", "C", "C", "C", "C", "C", "C", "C", "C", "C", "C", "C", "C", "Ta", "Ta", "Ta", "Ta", "Ta", "Ta", "Ta", "Ta", "Ta", "Ta", "Ta", "Ta", "Ta", "C", "C", "C", "C", "C", "C", "C", "C", "C", "C", "C", "C", "C", "Ta", "Ta", "Ta", "Ta", "Ta", "Ta", "Ta", "Ta", "Ta", "Ta", "Ta", "Ta", "Ta", "C", "C", "C", "C", "C", "C", "C", "C", "C", "C", "C", "C", "C", "Ta", "Ta", "Ta", "Ta", "Ta", "Ta", "Ta", "Ta", "Ta", "Ta", "Ta", "Ta", "Ta", "C", "C", "C", "C", "C", "C", "C", "C", "C", "C", "C", "C", "C"], "cartesian_positions_angstrom": [[3.266, 8.419, -15.207], [2.381, 5.368, -15.204], [-0.718, 4.602, -15.148], [0.159, 7.691, -15.161], [-5.152, 9.226, -15.162], [4.607, 3.049, -15.196], [9.921, 1.532, -15.157], [6.849, 0.749, -15.175], [1.485, 2.309, -15.167], [5.499, 6.166, -15.177], [-2.933, 6.894, -15.167], [3.715, -0.017, -15.199], [7.691, 3.843, -15.156], [1.022, 4.093, -13.896], [1.961, 7.18, -13.925], [-0.289, 9.45, -13.935], [5.052, 7.92, -13.922], [8.608, 0.292, -13.902], [0.19, 1.056, -13.926], [4.148, 4.874, -13.943], [-1.219, 6.4, -13.904], [-2.055, 3.321, -13.865], [6.366, 2.505, -13.906], [7.277, 5.619, -13.879], [3.282, 1.765, -13.91], [-3.369, 8.738, -13.861], [4.649, 9.702, -12.858], [0.626, 5.928, -12.825], [1.573, 9.007, -12.77], [-0.248, 2.79, -12.664], [2.822, 3.599, -12.781], [5.89, 4.284, -12.783], [3.719, 6.631, -12.71], [6.84, 7.404, -12.71], [5.016, 1.199, -12.755], [-1.607, 8.175, -12.662], [8.095, 2.104, -12.618], [1.935, 0.533, -12.654], [-2.505, 5.119, -12.632], [2.027, 5.276, -10.811], [3.522, 8.719, -10.818], [5.871, 5.959, -10.784], [7.244, 3.891, -10.602], [4.524, 2.876, -10.72], [-5.452, 9.66, -10.722], [-1.882, 3.232, -10.663], [-3.172, 6.742, -10.628], [-0.117, 9.004, -10.648], [1.576, 2.853, -10.631], [3.673, 0.438, -10.615], [-0.646, 6.581, -10.62], [7.597, 0.407, -10.561], [3.776, 6.573, -10.022], [5.798, 3.351, -8.493], [7.684, 4.396, -7.47], [-3.776, 6.611, -8.306], [-1.924, 3.297, -8.289], [-5.726, 9.898, -8.342], [1.855, 3.26, -8.306], [3.838, 0.054, -8.269], [-0.092, 6.646, -8.306], [7.685, 0.063, -8.235], [3.809, 6.62, -7.788], [9.669, 1.074, -7.497], [-0.025, 4.425, -7.476], [1.824, 7.801, -7.464], [-1.943, 7.808, -7.452], [5.76, 1.186, -7.482], [1.89, 1.077, -7.441], [3.846, 4.312, -7.462], [5.835, 7.726, -7.444], [7.693, 4.442, -5.104], [5.77, 7.773, -5.104], [9.616, 1.11, -5.104], [0.0, 4.442, -5.104], [-1.923, 7.773, -5.104], [1.923, 1.11, -5.104], [3.846, 4.442, -5.104], [1.923, 7.773, -5.104], [5.77, 1.11, -5.104], [-1.923, 5.552, -4.318], [-3.846, 8.883, -4.318], [0.0, 2.221, -4.318], [1.923, 5.552, -4.318], [0.0, 8.883, -4.318], [3.846, 2.221, -4.318], [5.77, 5.552, -4.318], [3.846, 8.883, -4.318], [7.693, 2.221, -4.318], [-1.923, 5.552, -1.963], [-3.846, 8.883, -1.963], [0.0, 2.221, -1.963], [1.923, 5.552, -1.963], [0.0, 8.883, -1.963], [3.846, 2.221, -1.963], [5.77, 5.552, -1.963], [3.846, 8.883, -1.963], [7.693, 2.221, -1.963], [0.0, 6.662, -1.178], [-1.923, 9.993, -1.178], [1.923, 3.331, -1.178], [3.846, 6.662, -1.178], [1.923, 9.993, -1.178], [5.77, 3.331, -1.178], [-3.846, 6.662, -1.178], [0.0, 0.0, -1.178], [-1.923, 3.331, -1.178], [0.0, 6.662, 1.178], [-1.923, 9.993, 1.178], [1.923, 3.331, 1.178], [3.846, 6.662, 1.178], [1.923, 9.993, 1.178], [5.77, 3.331, 1.178], [-3.846, 6.662, 1.178], [5.77, 9.993, 1.178], [-1.923, 3.331, 1.178], [1.923, 7.773, 1.963], [5.77, 1.11, 1.963], [3.846, 4.442, 1.963], [5.77, 7.773, 1.963], [9.616, 1.11, 1.963], [7.693, 4.442, 1.963], [-1.923, 7.773, 1.963], [1.923, 1.11, 1.963], [0.0, 4.442, 1.963], [1.923, 7.773, 4.318], [5.77, 1.11, 4.318], [3.846, 4.442, 4.318], [5.77, 7.773, 4.318], [9.616, 1.11, 4.318], [7.693, 4.442, 4.318], [-1.923, 7.773, 4.318], [1.923, 1.11, 4.318], [0.0, 4.442, 4.318], [3.846, 8.883, 5.104], [7.693, 2.221, 5.104], [5.77, 5.552, 5.104], [-3.846, 8.883, 5.104], [0.0, 2.221, 5.104], [-1.923, 5.552, 5.104], [0.0, 8.883, 5.104], [3.846, 2.221, 5.104], [1.923, 5.552, 5.104], [1.874, 5.565, 7.406], [0.029, 8.876, 7.442], [3.927, 8.883, 7.451], [-3.755, 9.007, 7.471], [0.013, 2.191, 7.46], [7.699, 2.236, 7.454], [3.819, 2.281, 7.453], [-1.926, 5.555, 7.493], [5.792, 5.64, 7.467], [3.759, 6.675, 8.23], [9.628, 3.319, 8.252], [1.974, 9.952, 8.255], [5.769, 3.405, 8.245], [-3.809, 6.703, 8.344], [-0.005, 6.673, 8.292], [1.869, 3.4, 8.29], [3.996, 0.1, 8.334], [11.512, 0.036, 8.523], [-3.513, 8.952, 10.091], [5.307, 5.351, 10.206], [9.85, 0.554, 10.45], [3.038, 7.072, 10.455], [0.879, 3.558, 10.551], [5.75, 0.893, 10.566], [3.363, 1.311, 10.498], [9.073, 2.842, 10.486], [1.928, 9.362, 10.585], [3.403, 3.695, 10.529], [6.69, 3.082, 10.492], [0.694, 6.361, 10.565], [0.832, 1.155, 10.643], [5.646, 8.003, 10.624], [7.804, 6.243, 10.679], [-0.984, 8.517, 10.673], [3.836, 8.769, 12.503], [8.251, 4.18, 12.603], [2.999, 5.674, 12.625], [-0.097, 4.917, 12.658], [7.366, 1.068, 12.673], [0.681, 7.937, 12.676], [2.101, 2.594, 12.682], [10.513, 1.863, 12.61], [-2.408, 7.273, 12.664], [5.181, 3.418, 12.668], [4.243, 0.233, 12.676], [-4.651, 9.509, 12.703], [6.062, 6.448, 12.76], [2.509, 7.475, 13.813], [1.613, 4.412, 13.815], [9.175, 0.559, 13.785], [-1.511, 3.659, 13.8], [-0.625, 6.695, 13.843], [0.307, 9.796, 13.826], [6.948, 2.875, 13.843], [3.865, 2.103, 13.838], [-2.866, 8.998, 13.877], [4.726, 5.164, 13.878], [7.831, 5.938, 13.878], [0.724, 1.333, 13.881], [5.584, 8.259, 13.878], [8.72, 2.383, 15.085], [-1.937, 5.449, 15.07], [2.084, 9.263, 15.083], [1.172, 6.176, 15.114], [0.285, 3.12, 15.094], [4.272, 6.989, 15.08], [5.609, 1.592, 15.108], [3.368, 3.902, 15.113], [10.922, 0.049, 15.08], [-1.036, 8.508, 15.103], [2.506, 0.799, 15.099], [6.503, 4.638, 15.128], [-4.146, 7.735, 15.152], [6.045, 6.452, 16.418], [-2.376, 7.221, 16.412], [-4.608, 9.532, 16.418], [10.488, 1.844, 16.392], [8.276, 4.145, 16.396], [0.734, 7.996, 16.389], [4.281, 0.304, 16.411], [2.052, 2.613, 16.403], [-0.16, 4.918, 16.394], [3.835, 8.763, 16.402], [7.392, 1.069, 16.396], [5.163, 3.372, 16.403], [2.945, 5.686, 16.401], [-2.813, 9.035, 17.726], [0.292, 9.778, 17.725], [3.824, 2.096, 17.726], [1.604, 4.385, 17.743], [-0.59, 6.715, 17.705], [9.157, 0.567, 17.706], [6.958, 2.878, 17.731], [4.719, 5.173, 17.7], [2.492, 7.48, 17.696], [0.736, 1.333, 17.712], [-1.505, 3.643, 17.704], [7.824, 5.924, 17.735], [5.602, 8.237, 17.726], [-4.157, 7.737, 18.961], [-1.044, 8.502, 18.959], [2.5, 0.819, 18.966], [0.28, 3.125, 18.965], [-1.927, 5.43, 18.963], [2.063, 9.27, 18.956], [5.603, 1.58, 18.963], [3.39, 3.896, 18.959], [1.166, 6.201, 18.957], [10.929, 0.049, 18.961], [8.723, 2.349, 18.959], [6.493, 4.664, 18.963], [4.276, 6.967, 18.962], [4.267, 0.29, 20.213], [7.381, 1.073, 20.216], [5.154, 3.39, 20.193], [2.947, 5.683, 20.193], [0.716, 7.996, 20.222], [10.495, 1.864, 20.196], [8.281, 4.126, 20.209], [6.062, 6.447, 20.222], [3.825, 8.772, 20.219], [2.075, 2.603, 20.208], [-0.169, 4.916, 20.222], [-2.379, 7.229, 20.207], [-4.591, 9.522, 20.209], [-2.818, 9.018, 21.531], [0.278, 9.78, 21.526], [3.834, 2.104, 21.522], [1.613, 4.412, 21.532], [-0.61, 6.711, 21.54], [9.162, 0.565, 21.517], [6.941, 2.858, 21.52], [4.713, 5.171, 21.513], [2.494, 7.474, 21.518], [0.725, 1.34, 21.52], [-1.493, 3.647, 21.534], [7.834, 5.941, 21.521], [5.614, 8.245, 21.508]]}}], "notes_on_the_results": {"notes": ["the relaxation of cell 2 stopped before it had settled, so those values aren't a fully relaxed interface's", "the search could add or remove atoms at the chemical potentials given, as if from a reservoir, and the interface energy includes what that gained; had the two crystals been their only source, with pure elements left over, the same cells would give 1.96 J/m², or less if those elements reacted in turn"]}, "run_times": ["structure search with the learned potential PET-MAD, 7 runs (90 to 281 atoms): 472 to 1,456 s each on 16 vCPUs (AMD EPYC).", "r²SCAN relaxation in our DFT code, 2 runs (277 to 281 atoms): 933 to 4,556 s each on 16 vCPUs (Intel Xeon).", "r²SCAN single point in our DFT code (277 atoms): 930 s on 60 vCPUs (Intel Xeon).", "r²SCAN single point in our DFT code (281 atoms): 463 s on 60 vCPUs (Intel Xeon)."]}